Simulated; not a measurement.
{"formula": "TiSn3O8", "space_group": "Immm", "property": "point defect", "of": {"defect": "Sb on Sn's site", "site": ["Sn", "2b", 0, 0.5, 0.5]}, "method": {"name": "r²SCAN supercell at one k-point, searched from several starting structures in PBEsol, relaxed in VASP, given its energies by single points in our DFT code, corrected for its size, and set against HSE06's band edges, with VASP's changes of energy in a larger supercell of 252 atoms", "program": "VASP 6.6.1 for the supercells' structures, with our DFT code for their energies, our DFT code for the band edges and the permittivity, and pydefect 0.10.1 for the correction", "known_error": "Twenty donors' levels were 0.15 eV from measured ones on average, but the seven deeper than 0.1 eV were 0.4 off and the worst 1.4; formation energies were 0.5 eV off for Schottky and Frenkel pairs, nearly all in halides, and a like calculation of neutral oxygen vacancies was 0.8 eV off; those tests had no larger supercell. All those tests but the oxygen vacancies' had VASP's energies for the supercells, and not our DFT code's. The cells weren't relaxed again in our DFT code, which would usually change the energies only slightly. A capture's relaxation and emission peak are more sensitive to that."}, "notes": ["Only the nearest neighbours are listed, so longer bonds may be left out. An element's sites are numbered in the order in which the structure lists them. In such a compound of Ti, HSE06's gap may be too wide as well as too narrow, and the levels' depths err with it. The edges' error also passes into the formation energies of charged states, and of those with a shallow or localised carrier.", "The remaining notes are on the crystal's structure and ground state.", "The gap in r²SCAN is typically 20 to 30% too narrow, by our tests."], "caution": "Some of these results are doubtful; see the notes after them.", "values": {"host_band_gap_eV": 3.76, "stable_charges": [1, 0, -1], "transition_levels": [{"charges": "+1/0", "above_valence_band_eV": 3.05, "below_conduction_band_eV": 0.72, "kind": "electron localised at the defect"}, {"charges": "0/-1", "above_valence_band_eV": null, "below_conduction_band_eV": null}], "formation_energy_with_fermi_level_at_valence_band_top_eV": {"+1": -2.81, "0": 0.24, "-1": 3.97}, "formation_energy_with_fermi_level_in_mid_gap_eV": -0.93, "growth_for_these_energies": {"favours_the_defect": "most", "chemical_potentials_from_elements_at_0_K_eV": {"Sb": -0.57, "Sn": -1.68}, "in_equilibrium_with": ["the phases into which the crystal would decompose, in its place", "solid TiO₂ from the Materials Project", "solid SbO₂ from the Materials Project"]}, "unpaired_electrons": {"+1": 0, "0": 1, "-1": 0}, "capture_of_a_carrier": {"charge_before": 0, "captures": "hole", "zero_phonon_line_eV": 3.05, "relaxation_energy_eV": 0.66, "mean_phonon_energy_meV": 77, "huang_rhys_factor": 8.5, "classical_barrier_to_nonradiative_capture_eV": 2.16, "emission_peak_if_radiative_eV": 2.39, "emission_width_at_300_K_eV": 0.56}}, "structure": {"cell": {"a": 6.291, "b": 6.669, "c": 6.681}, "sites": [["Ti", "2a", 0, 0, 0], ["Sn", "2b", 0, 0.5, 0.5], ["Sn", "4f", 0.2492, 0.5, 0], ["O", "4g", 0, 0.2997, 0], ["O", "4h", 0, 0.1964, 0.5], ["O", "8m", 0.2392, 0, 0.1906]], "relaxed_in": "r²SCAN", "starting_structure": "an ordered model of a disordered alloy, made by putting other elements into a structure from the Materials Project or the Crystallography Open Database and relaxing it with the learned potential PET-OMat"}, "ground_state": {"method": "r²SCAN", "program": "our DFT code", "energy_above_hull_meV_per_atom": 28, "magnetic_order": "none"}, "notes_on_the_results": {"notes": ["Charges from +1 to −1 were calculated, in a supercell of 96 atoms whose images lie 11.3 Å apart. There, at one mean-value k-point, away from Γ, VASP relaxed 22 defect structures with PBEsol, and then, with r²SCAN, the best at each charge that the defect held. A relaxation stops, often at its first step in the second functional, once it is predicted to gain under 4 meV more in the first or 8 meV in the second, and that gain is counted. One that runs out of steps may have up to 50 meV left. The size correction (after Kumagai and Oba) uses a static permittivity of 19 to 23 by axis. Each of two sites of Sn had its own search through the charges. The numbers here are for the site Sn1, on which the defect costs least in r²SCAN, to within 0.05 eV, at a charge of 0.", "Aligned by the mean electrostatic potential, HSE06's valence-band top lies 0.83 eV below r²SCAN's, and its conduction-band bottom 0.48 eV above r²SCAN's, whose gap is 2.46 eV with the supercell's settings. These values leave out spin–orbit coupling, which hardly changes the ground state's gap. Unless it is said below, a deep level stays put while those edges move, so its depth changes by that edge's shift.", "The formation energies and levels are from single points in our DFT code with r²SCAN, at the same k-point, on the structures that VASP relaxed: the perfect cell's and the defect's at charges of +1, 0 and −1, and also as the trapped electron distorts it. The elements' energies are our DFT code's too, as the chemical potentials are. The structures, the spins, the orbitals that decide which states count, the changes in the larger supercell and the relaxation that follows a capture are VASP's. So are r²SCAN's own gap and band edges above, and the energy by which the perfect crystal traps a carrier, which therefore compares only roughly with the energies here. Any other structure's energy is VASP's, plus the two codes' difference at the nearest of those charges.", "With r²SCAN, VASP also relaxed the states that are stable or nearly so in a larger supercell, of 252 atoms whose images lie 14.8 Å apart, and corrected them likewise. That changed their energies by 0.00 eV at +1, 0.00 eV at 0 with the electron trapped and −0.07 eV at −1. The results include those changes, while the structures, the relaxation that follows a capture and any other state's energy are the first cell's. Counting from the valence-band top, the first cell alone gave (+1/0) at 3.05 eV.", "At the level (+1/0) the electron is localised on a single Ti (one with 6 O neighbours). Its energy is taken from the orbital that it fills, in the distorted cell with that orbital empty, since r²SCAN would spread it out, and moves with the conduction-band bottom from r²SCAN to HSE06. The level (0/−1) isn't settled, since if the localised electron comes out too deep, it comes out too near the conduction band. The crossing (+1/−1) doesn't depend on that, and lies 3.39 eV above the valence-band top.", "At a charge of +1, it has 6 O at 1.99 Å, where Sn had 6 O at 2.02 to 2.08 Å. At a charge of −1, it has 6 O at 2.11 to 2.20 Å, where Sn had 6 O at 2.02 to 2.08 Å. At a charge of 0 the defect has the localised electron. 88% of its orbital is on one Ti. The Ti's 6 bonds to O, of 1.92 to 2.06 Å, lengthen by between 0.02 and 0.11 Å.", "These energies put the crystal 28 meV per atom above its competing phases of other formulas, which is within the functional's error, so it is taken as level with them, which narrows the chemical potentials' range or fixes them.", "At a charge of 0 the defect can capture a hole from the valence-band top, which frees 3.05 eV. The atoms then move, by 1.0 amu^½ Å in mass-weighted distance, and give 0.66 eV to phonons, so the emission peaks at 2.39 eV. Of that relaxation, 0.29 eV is the correction for the cell's size, mostly for the ions' polarisation beyond it. The motion and its forces are only those within the cell. By the forces that set off that motion, the phonons' mean energy is 77 meV, and so the Huang–Rhys factor is 8.5. That makes the band 0.53 eV wide at half its height in the cold, and 0.56 eV at 300 K. The two states' parabolas cross 2.2 eV up, which is the classical barrier to capture without light. Any error in HSE06's gap passes into these energies. Stiff modes rule the phonons' mean energy, so the Huang–Rhys factor is a lower bound. The hole is taken from its band's edge, though by this method it first traps itself in this crystal, by 0.26 eV, which would lower the zero-phonon line by as much. In our tests in GaN, this method's emission peaks were 0.15 to 0.9 eV too low.", "The levels on the other site are only for information, and are from r²SCAN's energies in the first supercell, counted from HSE06's valence-band top. On Sn2 it costs 0.02 eV less in mid-gap, and has (+1/0) at 3.22 eV.", "By this method an electron also traps itself in the perfect crystal, by 0.31 eV, so no more than the rest of its depth binds it to the defect.", "These numbers aren't settled, and are only for information. Counted from the valence-band top, the runs put the level (0/−1) at 3.73 eV.", "O₂ is taken as no richer than at 1000 K and 1 bar, and all else is at 0 K. With the Fermi level less than 2.81 eV above the valence-band top its energy is below zero, so it would form until it had pushed the Fermi level back."]}, "run_times": {"this_property": ["Our DFT code, r²SCAN single point, 6 runs: from 6 s (12 atoms, 4×4×4 k-mesh) to 3.5 min (96 atoms, 1 k-point, spin-polarised) on 4 vCPUs (Intel Xeon), summing to 10 min.", "Our DFT code, HSE06 single point with band energies (12 atoms, 4×4×4 k-mesh, bands at 1 k-point): 25 s on 16 vCPUs (Intel Xeon).", "Our DFT code, r²SCAN single point with band energies, 2 runs (12 atoms, 5×5×5 k-mesh): 8 s (bands at 4 k-points) and 21 s (bands at 18 k-points) on 4 vCPUs (Intel Xeon).", "Our DFT code, r²SCAN DFPT Γ-point phonons, permittivity and Born charges with their ground state (12 atoms, 108 k-points, further k-points of its own for the field's response): 29 s on 16 vCPUs (Intel Xeon).", "pydefect, finite-size charge corrections, 40 runs: 2 to 4 s each on 4 vCPUs (AMD EPYC), summing to 89 s.", "Its runs, timed or not, include those on the perfect crystal, and any on an element, but not those behind its hull of competing phases."]}}